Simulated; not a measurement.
{"formula": "Sr2RhIrZn6", "space_group": "R-3m", "property": "Bader charges", "method": {"name": "r²SCAN, with Bader's analysis of the density", "program": "our DFT code", "known_error": "In our tests on over 100 crystals, our DFT code's and VASP's mean charges of an element differed by 0.01 e in the median, and by about 0.3 e at most, in perchlorates, where our DFT code's match a calculation with all the electrons."}, "notes": ["A Bader charge is not an oxidation state: in a salt it's usually smaller, and in an alloy it also counts how the atoms share the space.", "Our own script averages the atoms' charges, and gives any maximum of the density on a bond between two like atoms of a non-metal or metalloid to those atoms.", "Electrons between the atoms, as in an electride, count as an atom's unless the density has a maximum there.", "The values leave out spin–orbit coupling."], "values": {"mean_charges_e": {"Sr": 1.44, "Rh": -1.15, "Ir": -1.51, "Zn": -0.04}, "mean_basin_volumes_Å3": {"Sr": 21.0, "Rh": 23.6, "Ir": 28.6, "Zn": 19.8}}, "structure": {"cell": {"a": 6.514, "c": 17.373}, "sites": [["Sr", "6c", 0, 0, 0.2095], ["Rh", "3a", 0, 0, 0], ["Ir", "3b", 0, 0, 0.5], ["Zn", "18h", 0.1423, 0.8577, 0.6061]], "relaxed_in": "r²SCAN", "starting_structure": "a calculated one from the Alexandria database"}, "ground_state": {"method": "r²SCAN", "program": "our DFT code", "energy_above_hull_meV_per_atom": 0, "magnetic_order": "none"}, "notes_on_the_results": {"notes": ["The remaining notes are on the crystal's structure and ground state.", "The crystal's relaxation began in space group P-1 with 10 atoms in the primitive cell, and ended within 0.03 Å of the higher symmetry of space group R-3m."]}, "run_times": {"this_property": ["Our DFT code, r²SCAN single point with Bader charges (10 atoms, 432 k-points): 19 s on 16 vCPUs (AMD EPYC)."]}}